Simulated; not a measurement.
{"series": "dissociative adsorption, as the site changes (reaction: Si₂H₆(g) → SiH₃* + SiH₃*; crystal: GaAs; face: (110); cover of the other sites: none)", "what_changes": "the site", "about": "These values are gathered from the members' own records, and the series may have further members that aren't given here. A pair of members is compared in the methods that have both. The methods disagree on it if two put it in opposite orders, each by more than any stated margin, and it's otherwise too close to tell if one is within that margin. Signs are counted likewise. A percentage is null where the mean size is within the margin. Agreement between methods doesn't show that they're right.", "quantities": [{"quantity": "the barrier from the lowest earlier minimum on the surface to the saddle, in eV", "methods_and_checks": ["Plane-wave PAW DFT on slabs in the DFT code, with no zero-point terms. A learned potential proposed the structures, r²SCAN+rVV10 converged them, and any other method is a single point on those. This sort of step missed our check against measurements. Against 3 measured activation energies of hydrides' and HCl's sticking on Si(001) and Ge(001), with zero-point terms added and the lowest of our mechanisms for each, r²SCAN+rVV10 was off by 0.33 eV on average (98% of their mean size), and too low in each. On the same structures the error was 0.26 eV (77%) in HSE06-D3(BJ), 0.21 eV (62%) in rev-vdW-DF2, 0.19 eV (57%) in RPBE. An apparent activation energy of sticking is only a rough measure of the saddle's energy from the gas. RPBE has no dispersion term, so can put a state that dispersion binds, as it does a large adsorbed molecule, far too high. The methods' agreement is therefore also counted without it."], "members": [{"member": "at two bonded surface atoms (bare Ga and bare As)", "r²SCAN+rVV10": 1.43, "HSE06-D3(BJ)": 1.39, "rev-vdW-DF2": 1.4, "RPBE": 1.3, "ωB97M-V": 1.58}, {"member": "at two top atoms that face each other across a trough (bare Ga and bare As)", "r²SCAN+rVV10": 1.6, "HSE06-D3(BJ)": 1.54, "rev-vdW-DF2": 1.58, "RPBE": 1.64, "ωB97M-V": 1.73}], "agreement": {"margin": 0.03, "all methods but RPBE": {"on_each_member's_sign": {"agree": 2, "disagree": 0}, "on_each_pair's_order": {"agree": 1, "disagree": 0}}, "all methods": {"on_each_member's_sign": {"agree": 2, "disagree": 0}, "on_each_pair's_order": {"agree": 1, "disagree": 0}}, "HSE06-D3(BJ) against r²SCAN+rVV10": {"on_each_member's_sign": {"agree": 2, "disagree": 0}, "on_each_pair's_order": {"agree": 1, "disagree": 0}, "mean_difference": -0.05, "mean_absolute_difference_as_percent_of_the_mean_size": 3.3, "mean_absolute_difference_in_changes_between_members_as_percent_of_their_mean_size": 11.8}, "rev-vdW-DF2 against r²SCAN+rVV10": {"on_each_member's_sign": {"agree": 2, "disagree": 0}, "on_each_pair's_order": {"agree": 1, "disagree": 0}, "mean_difference": -0.025, "mean_absolute_difference_as_percent_of_the_mean_size": 1.7, "mean_absolute_difference_in_changes_between_members_as_percent_of_their_mean_size": 5.9}, "ωB97M-V against r²SCAN+rVV10": {"on_each_member's_sign": {"agree": 2, "disagree": 0}, "on_each_pair's_order": {"agree": 1, "disagree": 0}, "mean_difference": 0.14, "mean_absolute_difference_as_percent_of_the_mean_size": 9.2, "mean_absolute_difference_in_changes_between_members_as_percent_of_their_mean_size": 11.8}, "RPBE against r²SCAN+rVV10": {"on_each_member's_sign": {"agree": 2, "disagree": 0}, "on_each_pair's_order": {"agree": 1, "disagree": 0}, "mean_difference": -0.045, "mean_absolute_difference_as_percent_of_the_mean_size": 5.6, "mean_absolute_difference_in_changes_between_members_as_percent_of_their_mean_size": 100.0}}}, {"quantity": "the largest rise on the whole way from the reactants to the products, any desorption included, in eV", "methods_and_checks": ["Plane-wave PAW DFT on slabs in the DFT code, with no zero-point terms. A learned potential proposed the structures, r²SCAN+rVV10 converged them, and any other method is a single point on those. This sort of step missed our check against measurements. Against 3 measured activation energies of hydrides' and HCl's sticking on Si(001) and Ge(001), with zero-point terms added and the lowest of our mechanisms for each, r²SCAN+rVV10 was off by 0.33 eV on average (98% of their mean size), and too low in each. On the same structures the error was 0.26 eV (77%) in HSE06-D3(BJ), 0.21 eV (62%) in rev-vdW-DF2, 0.19 eV (57%) in RPBE. An apparent activation energy of sticking is only a rough measure of the saddle's energy from the gas. RPBE has no dispersion term, so can put a state that dispersion binds, as it does a large adsorbed molecule, far too high. The methods' agreement is therefore also counted without it."], "members": [{"member": "at two bonded surface atoms (bare Ga and bare As)", "r²SCAN+rVV10": 1.43, "HSE06-D3(BJ)": 1.39, "rev-vdW-DF2": 1.4, "RPBE": 1.57, "ωB97M-V": 1.58}, {"member": "at two top atoms that face each other across a trough (bare Ga and bare As)", "r²SCAN+rVV10": 1.6, "HSE06-D3(BJ)": 1.54, "rev-vdW-DF2": 1.58, "RPBE": 1.91, "ωB97M-V": 1.73}], "agreement": {"margin": 0.03, "all methods but RPBE": {"on_each_member's_sign": {"agree": 2, "disagree": 0}, "on_each_pair's_order": {"agree": 1, "disagree": 0}}, "all methods": {"on_each_member's_sign": {"agree": 2, "disagree": 0}, "on_each_pair's_order": {"agree": 1, "disagree": 0}}, "HSE06-D3(BJ) against r²SCAN+rVV10": {"on_each_member's_sign": {"agree": 2, "disagree": 0}, "on_each_pair's_order": {"agree": 1, "disagree": 0}, "mean_difference": -0.05, "mean_absolute_difference_as_percent_of_the_mean_size": 3.3, "mean_absolute_difference_in_changes_between_members_as_percent_of_their_mean_size": 11.8}, "rev-vdW-DF2 against r²SCAN+rVV10": {"on_each_member's_sign": {"agree": 2, "disagree": 0}, "on_each_pair's_order": {"agree": 1, "disagree": 0}, "mean_difference": -0.025, "mean_absolute_difference_as_percent_of_the_mean_size": 1.7, "mean_absolute_difference_in_changes_between_members_as_percent_of_their_mean_size": 5.9}, "ωB97M-V against r²SCAN+rVV10": {"on_each_member's_sign": {"agree": 2, "disagree": 0}, "on_each_pair's_order": {"agree": 1, "disagree": 0}, "mean_difference": 0.14, "mean_absolute_difference_as_percent_of_the_mean_size": 9.2, "mean_absolute_difference_in_changes_between_members_as_percent_of_their_mean_size": 11.8}, "RPBE against r²SCAN+rVV10": {"on_each_member's_sign": {"agree": 2, "disagree": 0}, "on_each_pair's_order": {"agree": 1, "disagree": 0}, "mean_difference": 0.225, "mean_absolute_difference_as_percent_of_the_mean_size": 14.9, "mean_absolute_difference_in_changes_between_members_as_percent_of_their_mean_size": 100.0}}}, {"quantity": "the saddle's energy from the gas, in eV", "methods_and_checks": ["Plane-wave PAW DFT on slabs in the DFT code, with no zero-point terms. A learned potential proposed the structures, r²SCAN+rVV10 converged them, and any other method is a single point on those. This sort of step missed our check against measurements. Against 3 measured activation energies of hydrides' and HCl's sticking on Si(001) and Ge(001), with zero-point terms added and the lowest of our mechanisms for each, r²SCAN+rVV10 was off by 0.33 eV on average (98% of their mean size), and too low in each. On the same structures the error was 0.26 eV (77%) in HSE06-D3(BJ), 0.21 eV (62%) in rev-vdW-DF2, 0.19 eV (57%) in RPBE. An apparent activation energy of sticking is only a rough measure of the saddle's energy from the gas. RPBE has no dispersion term, so can put a state that dispersion binds, as it does a large adsorbed molecule, far too high. The methods' agreement is therefore also counted without it."], "members": [{"member": "at two bonded surface atoms (bare Ga and bare As)", "r²SCAN+rVV10": 0.81, "HSE06-D3(BJ)": 0.55, "rev-vdW-DF2": 0.88, "RPBE": 1.57, "ωB97M-V": 0.9}, {"member": "at two top atoms that face each other across a trough (bare Ga and bare As)", "r²SCAN+rVV10": 0.98, "HSE06-D3(BJ)": 0.71, "rev-vdW-DF2": 1.07, "RPBE": 1.91, "ωB97M-V": 1.05}], "agreement": {"margin": 0.03, "all methods but RPBE": {"on_each_member's_sign": {"agree": 2, "disagree": 0}, "on_each_pair's_order": {"agree": 1, "disagree": 0}}, "all methods": {"on_each_member's_sign": {"agree": 2, "disagree": 0}, "on_each_pair's_order": {"agree": 1, "disagree": 0}}, "HSE06-D3(BJ) against r²SCAN+rVV10": {"on_each_member's_sign": {"agree": 2, "disagree": 0}, "on_each_pair's_order": {"agree": 1, "disagree": 0}, "mean_difference": -0.265, "mean_absolute_difference_as_percent_of_the_mean_size": 29.6, "mean_absolute_difference_in_changes_between_members_as_percent_of_their_mean_size": 5.9}, "rev-vdW-DF2 against r²SCAN+rVV10": {"on_each_member's_sign": {"agree": 2, "disagree": 0}, "on_each_pair's_order": {"agree": 1, "disagree": 0}, "mean_difference": 0.08, "mean_absolute_difference_as_percent_of_the_mean_size": 8.9, "mean_absolute_difference_in_changes_between_members_as_percent_of_their_mean_size": 11.8}, "ωB97M-V against r²SCAN+rVV10": {"on_each_member's_sign": {"agree": 2, "disagree": 0}, "on_each_pair's_order": {"agree": 1, "disagree": 0}, "mean_difference": 0.08, "mean_absolute_difference_as_percent_of_the_mean_size": 8.9, "mean_absolute_difference_in_changes_between_members_as_percent_of_their_mean_size": 11.8}, "RPBE against r²SCAN+rVV10": {"on_each_member's_sign": {"agree": 2, "disagree": 0}, "on_each_pair's_order": {"agree": 1, "disagree": 0}, "mean_difference": 0.845, "mean_absolute_difference_as_percent_of_the_mean_size": 94.4, "mean_absolute_difference_in_changes_between_members_as_percent_of_their_mean_size": 100.0}}}, {"quantity": "the adsorption energy, in eV", "methods_and_checks": ["Plane-wave PAW DFT on slabs in the DFT code, with no zero-point terms. A learned potential proposed the structures, r²SCAN+rVV10 converged them, and any other method is a single point on those. This sort of step missed our check against measurements. Against 3 measured activation energies of hydrides' and HCl's sticking on Si(001) and Ge(001), with zero-point terms added and the lowest of our mechanisms for each, r²SCAN+rVV10 was off by 0.33 eV on average (98% of their mean size), and too low in each. On the same structures the error was 0.26 eV (77%) in HSE06-D3(BJ), 0.21 eV (62%) in rev-vdW-DF2, 0.19 eV (57%) in RPBE. An apparent activation energy of sticking is only a rough measure of the saddle's energy from the gas. RPBE has no dispersion term, so can put a state that dispersion binds, as it does a large adsorbed molecule, far too high. The methods' agreement is therefore also counted without it."], "members": [{"member": "at two bonded surface atoms (bare Ga and bare As)", "r²SCAN+rVV10": -0.62, "HSE06-D3(BJ)": -0.83, "rev-vdW-DF2": -0.52, "RPBE": 0.26, "ωB97M-V": -0.68}, {"member": "at two top atoms that face each other across a trough (bare Ga and bare As)", "r²SCAN+rVV10": -0.62, "HSE06-D3(BJ)": -0.83, "rev-vdW-DF2": -0.51, "RPBE": 0.27, "ωB97M-V": -0.68}], "agreement": {"margin": 0.03, "all methods but RPBE": {"on_each_member's_sign": {"agree": 2, "disagree": 0}, "on_each_pair's_order": {"agree": 0, "disagree": 0, "too_close_to_tell": 1}}, "all methods": {"on_each_member's_sign": {"agree": 0, "disagree": 2}, "on_each_pair's_order": {"agree": 0, "disagree": 0, "too_close_to_tell": 1}}, "HSE06-D3(BJ) against r²SCAN+rVV10": {"on_each_member's_sign": {"agree": 2, "disagree": 0}, "on_each_pair's_order": {"agree": 0, "disagree": 0, "too_close_to_tell": 1}, "mean_difference": -0.21, "mean_absolute_difference_as_percent_of_the_mean_size": 33.9, "mean_absolute_difference_in_changes_between_members_as_percent_of_their_mean_size": null}, "rev-vdW-DF2 against r²SCAN+rVV10": {"on_each_member's_sign": {"agree": 2, "disagree": 0}, "on_each_pair's_order": {"agree": 0, "disagree": 0, "too_close_to_tell": 1}, "mean_difference": 0.105, "mean_absolute_difference_as_percent_of_the_mean_size": 16.9, "mean_absolute_difference_in_changes_between_members_as_percent_of_their_mean_size": null}, "ωB97M-V against r²SCAN+rVV10": {"on_each_member's_sign": {"agree": 2, "disagree": 0}, "on_each_pair's_order": {"agree": 0, "disagree": 0, "too_close_to_tell": 1}, "mean_difference": -0.06, "mean_absolute_difference_as_percent_of_the_mean_size": 9.7, "mean_absolute_difference_in_changes_between_members_as_percent_of_their_mean_size": null}, "RPBE against r²SCAN+rVV10": {"on_each_member's_sign": {"agree": 0, "disagree": 2}, "on_each_pair's_order": {"agree": 0, "disagree": 0, "too_close_to_tell": 1}, "mean_difference": 0.885, "mean_absolute_difference_as_percent_of_the_mean_size": 142.7, "mean_absolute_difference_in_changes_between_members_as_percent_of_their_mean_size": null}}}, {"quantity": "the reaction energy, in eV", "methods_and_checks": ["Plane-wave PAW DFT on slabs in the DFT code, with no zero-point terms. A learned potential proposed the structures, r²SCAN+rVV10 converged them, and any other method is a single point on those. This sort of step missed our check against measurements. Against 3 measured activation energies of hydrides' and HCl's sticking on Si(001) and Ge(001), with zero-point terms added and the lowest of our mechanisms for each, r²SCAN+rVV10 was off by 0.33 eV on average (98% of their mean size), and too low in each. On the same structures the error was 0.26 eV (77%) in HSE06-D3(BJ), 0.21 eV (62%) in rev-vdW-DF2, 0.19 eV (57%) in RPBE. An apparent activation energy of sticking is only a rough measure of the saddle's energy from the gas. RPBE has no dispersion term, so can put a state that dispersion binds, as it does a large adsorbed molecule, far too high. The methods' agreement is therefore also counted without it."], "members": [{"member": "at two bonded surface atoms (bare Ga and bare As)", "r²SCAN+rVV10": -1.03, "HSE06-D3(BJ)": -1.31, "rev-vdW-DF2": -0.87, "RPBE": -0.06, "ωB97M-V": -1.14}, {"member": "at two top atoms that face each other across a trough (bare Ga and bare As)", "r²SCAN+rVV10": -0.4, "HSE06-D3(BJ)": -0.64, "rev-vdW-DF2": -0.27, "RPBE": 0.5, "ωB97M-V": -0.45}], "agreement": {"margin": 0.03, "all methods but RPBE": {"on_each_member's_sign": {"agree": 2, "disagree": 0}, "on_each_pair's_order": {"agree": 1, "disagree": 0}}, "all methods": {"on_each_member's_sign": {"agree": 1, "disagree": 1}, "on_each_pair's_order": {"agree": 1, "disagree": 0}}, "HSE06-D3(BJ) against r²SCAN+rVV10": {"on_each_member's_sign": {"agree": 2, "disagree": 0}, "on_each_pair's_order": {"agree": 1, "disagree": 0}, "mean_difference": -0.26, "mean_absolute_difference_as_percent_of_the_mean_size": 36.4, "mean_absolute_difference_in_changes_between_members_as_percent_of_their_mean_size": 6.3}, "rev-vdW-DF2 against r²SCAN+rVV10": {"on_each_member's_sign": {"agree": 2, "disagree": 0}, "on_each_pair's_order": {"agree": 1, "disagree": 0}, "mean_difference": 0.145, "mean_absolute_difference_as_percent_of_the_mean_size": 20.3, "mean_absolute_difference_in_changes_between_members_as_percent_of_their_mean_size": 4.8}, "ωB97M-V against r²SCAN+rVV10": {"on_each_member's_sign": {"agree": 2, "disagree": 0}, "on_each_pair's_order": {"agree": 1, "disagree": 0}, "mean_difference": -0.08, "mean_absolute_difference_as_percent_of_the_mean_size": 11.2, "mean_absolute_difference_in_changes_between_members_as_percent_of_their_mean_size": 9.5}, "RPBE against r²SCAN+rVV10": {"on_each_member's_sign": {"agree": 1, "disagree": 1}, "on_each_pair's_order": {"agree": 1, "disagree": 0}, "mean_difference": 0.935, "mean_absolute_difference_as_percent_of_the_mean_size": 130.8, "mean_absolute_difference_in_changes_between_members_as_percent_of_their_mean_size": 11.1}}}]}